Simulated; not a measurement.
{"pair": "P–Ta", "atomic_numbers": [15, 73], "series": ["Short-range repulsion between P and another atom", "Short-range repulsion between Ta and another atom"], "about": "The energy of two neutral atoms as they're pushed together, over that of the separate atoms in the same method. It sets how an ion scatters and slows in plasma etching, sputtering and implantation. Each value is that of the lowest electronic state found with the nuclei at rest. A real collision can be too fast to stay in that state, and can eject electrons, and in a solid the neighbours change the last few eV.", "method": "All-electron calculations in PySCF, spin-unrestricted, with scalar relativity (spin-free X2C), Gaussian nuclei, density fitting and no spin–orbit coupling. The basis is Dyall's uncontracted all-electron triple-zeta one, to which we added even-tempered diffuse functions, and d and f functions in its gaps. It has no counterpoise correction. Of the functionals, r²SCAN is the main one, and only ωB97M-V has a term for dispersion.", "search": "At each distance r²SCAN searched the spins and the numbers of filled σ, π, δ and φ orbitals, in the like double-zeta basis, with real orbitals and the symmetry C2v. It moved one electron at a time, tried the neighbouring distances' configurations and orbitals, and tried opposite spins on the two atoms. The other methods ranked up to twelve of its configurations within 2 eV of its lowest, in that basis. Its own lowest few and each of theirs were then run in the triple-zeta basis, where each method gives its lowest. They all start from r²SCAN's orbitals, so they can miss a state that it puts higher or lacks, as where Hartree–Fock would part the two spins further, or slide into another of the same symmetry. No solution's stability was tested, so one may be a saddle point, and too high. For each free atom, up to eight within 2 eV were run in every method. A d-block atom was also run from every high-spin filling of its s and d orbitals, and of their hybrids. Under about 100 eV, Hartree–Fock then made a like search of its own for the pair, and gives the lower of its two results. MP2 and CCSD(T) weren't run on that search's states.", "correlated_methods": "CCSD(T) is unrestricted MP2 in the triple-zeta basis, plus the difference between CCSD(T) and MP2 in the double-zeta one, without its highest empty orbitals. For the pair it's the lowest over the configurations that are lowest in r²SCAN, ωB97M-V or MP2. A run with an amplitude over 0.6 has broken down, and isn't counted, for the pair or for an atom. CCSD(T) also needs the same Hartree–Fock determinant in both bases. So under 100 eV it isn't given where a jump in the difference between their MP2 correlation energies suggests otherwise, as at about 0.2% of points. MP2 and CCSD(T) correlate the outer 32 of the 88 electrons, and are given only at distances where a gap still lies between those and the rest. In MP2 tests of four heavy pairs that freeze shallow shells, that raised the repulsion by up to 4% at 20 to 110 eV, and by up to 16% at a few eV.", "formulas": "ZBL, Kr–C and Molière aren't calculations of this pair. They're the general screened Coulomb formulas that simulators of sputtering and implantation use, with the last two on Firsov's screening length, as in SDTrimSP's manual (Mutzke et al., report IPP 2019-02).", "numerical_checks": "A sample of 89 pairs was searched again, about twice as widely. Atoms with open d shells are the hardest to search, and there is one such atom in 39 of those pairs, and two in 14. Of the sample's 1845 distances, the second search was over 0.05 eV lower at 5 (at worst by 0.08 eV, for Mg–La at 2.2 Å, or 4% of its energy of 2.11 eV), and the first at 4 (at worst by 0.12 eV, for Br–Zr at 2 Å, or 7.1% of its energy of -1.67 eV). At 24 test geometries of 12 pairs, a much finer grid, exact integrals on the same density, and dropping fewer nearly dependent functions each moved r²SCAN's repulsion by at most 0.004 eV, and at most 0.7%.", "lab_check": "This sort of pair hasn't been checked against measurements, which we have only for pairs of noble gases. Pairs of noble gases missed our check against 26 curves of 14 pairs, which were fitted to the scattering of fast beams between 1954 and 1974, and mostly come from one review (Leonas, Sov. Phys. Usp. 15, 266 (1973)). At the middles of those curves, from 0.4 to 78 eV, r²SCAN's closest approach is off by a mean 5.4% (the mark was 5%, the signed mean is +3.7% and the worst 13%), CCSD(T)'s by 5.4% and the ZBL formula's by 9.7%. In its changes between pairs, of a mean 0.61 Å, r²SCAN is off by 21% (the mark was a third), with the right sign in 219 of the 222 over 0.1 Å.", "doubts": ["All the methods lack spin–orbit coupling, which is strong in Ta. In rough tests of six pairs with W, Pt, Pb or Bi (smeared r²SCAN without spin, in the double-zeta basis), it raised the repulsion by 8 to 48% at 2 to 5 eV, and moved it by up to 5% near 35 eV, and by at most 0.6% over 200 eV. So the last few eV are probably too low, and the free atom's spin needn't be the real one's.", "Some of these results are doubtful; see the notes after them."], "free_atoms_in_r²SCAN": {"P": {"spin": 3, "highest_filled_level_eV": -6.68}, "Ta": {"spin": 3, "highest_filled_level_eV": -4.72}}, "energies_eV": [{"distance_Å": 0.25, "r²SCAN": 10188.0, "LDA": 10172.6, "PBE0": 10184.4, "ωB97M-V": 10188.1, "Hartree–Fock": 10188.7, "ZBL": 11012.2, "Kr–C": 10355.4, "Molière": 10475.4}, {"distance_Å": 0.3, "r²SCAN": 6472.3, "LDA": 6459.4, "PBE0": 6469.9, "ωB97M-V": 6472.8, "Hartree–Fock": 6475.0, "ZBL": 7105.4, "Kr–C": 6684.9, "Molière": 7036.2}, {"distance_Å": 0.35, "r²SCAN": 4326.3, "LDA": 4314.9, "PBE0": 4324.8, "ωB97M-V": 4327.4, "Hartree–Fock": 4331.3, "ZBL": 4788.0, "Kr–C": 4496.8, "Molière": 4943.2}, {"distance_Å": 0.4, "r²SCAN": 3004.7, "LDA": 2994.4, "PBE0": 3003.3, "ωB97M-V": 3005.8, "Hartree–Fock": 3009.9, "ZBL": 3337.6, "Kr–C": 3122.1, "Molière": 3582.9}, {"distance_Å": 0.45, "r²SCAN": 2134.6, "LDA": 2125.9, "PBE0": 2133.6, "ωB97M-V": 2136.0, "Hartree–Fock": 2139.6, "MP2": 2137.8, "CCSD(T)": 2138.8, "ZBL": 2390.7, "Kr–C": 2223.7, "Molière": 2655.5}, {"distance_Å": 0.5, "r²SCAN": 1535.0, "LDA": 1527.4, "PBE0": 1534.2, "ωB97M-V": 1536.1, "Hartree–Fock": 1540.0, "MP2": 1536.2, "CCSD(T)": 1537.6, "ZBL": 1750.9, "Kr–C": 1617.7, "Molière": 2000.8}, {"distance_Å": 0.6, "r²SCAN": 835.2, "LDA": 829.3, "PBE0": 834.9, "ωB97M-V": 836.1, "Hartree–Fock": 839.8, "MP2": 834.8, "CCSD(T)": 836.5, "ZBL": 989.3, "Kr–C": 900.8, "Molière": 1175.9}, {"distance_Å": 0.7, "r²SCAN": 490.7, "LDA": 485.7, "PBE0": 490.7, "ωB97M-V": 491.6, "Hartree–Fock": 496.1, "MP2": 490.1, "CCSD(T)": 492.0, "ZBL": 589.1, "Kr–C": 528.7, "Molière": 713.5}, {"distance_Å": 0.8, "r²SCAN": 303.8, "LDA": 299.4, "PBE0": 304.0, "ωB97M-V": 304.7, "Hartree–Fock": 310.1, "MP2": 303.4, "CCSD(T)": 305.3, "ZBL": 364.6, "Kr–C": 322.7, "Molière": 442.5}, {"distance_Å": 0.9, "r²SCAN": 191.3, "LDA": 187.3, "PBE0": 191.5, "ωB97M-V": 192.0, "Hartree–Fock": 197.8, "MP2": 190.8, "CCSD(T)": 192.7, "ZBL": 232.6, "Kr–C": 202.7, "Molière": 279.0}, {"distance_Å": 1.0, "r²SCAN": 120.2, "LDA": 117.1, "PBE0": 120.6, "ωB97M-V": 121.2, "Hartree–Fock": 126.1, "MP2": 120.1, "CCSD(T)": 121.7, "ZBL": 152.2, "Kr–C": 130.1, "Molière": 178.1}, {"distance_Å": 1.1, "r²SCAN": 75.87, "LDA": 72.96, "PBE0": 76.11, "ωB97M-V": 76.41, "Hartree–Fock": 80.68, "MP2": 75.7, "CCSD(T)": 76.9, "ZBL": 101.7, "Kr–C": 84.91, "Molière": 114.8}, {"distance_Å": 1.2, "r²SCAN": 48.0, "LDA": 45.49, "PBE0": 48.25, "ωB97M-V": 48.49, "Hartree–Fock": 52.31, "MP2": 47.94, "CCSD(T)": 48.95, "ZBL": 69.23, "Kr–C": 56.12, "Molière": 74.68}, {"distance_Å": 1.3, "r²SCAN": 30.0, "LDA": 28.29, "PBE0": 30.38, "ωB97M-V": 30.92, "Hartree–Fock": 33.99, "MP2": 30.01, "CCSD(T)": 31.2, "ZBL": 47.96, "Kr–C": 37.46, "Molière": 48.9}, {"distance_Å": 1.4, "r²SCAN": 18.36, "LDA": 16.64, "PBE0": 18.71, "ωB97M-V": 19.04, "Hartree–Fock": 22.18, "MP2": 18.43, "CCSD(T)": 19.33, "ZBL": 33.75, "Kr–C": 25.21, "Molière": 32.21}, {"distance_Å": 1.5, "r²SCAN": 10.22, "LDA": 8.273, "PBE0": 10.35, "ωB97M-V": 10.46, "Hartree–Fock": 14.37, "MP2": 9.894, "CCSD(T)": 10.75, "ZBL": 24.09, "Kr–C": 17.07, "Molière": 21.33}, {"distance_Å": 1.6, "r²SCAN": 4.324, "LDA": 2.472, "PBE0": 4.433, "ωB97M-V": 4.553, "Hartree–Fock": 8.433, "MP2": 3.961, "CCSD(T)": 4.767, "ZBL": 17.43, "Kr–C": 11.62, "Molière": 14.18}, {"distance_Å": 1.8, "r²SCAN": -2.013, "LDA": -3.667, "PBE0": -1.89, "ωB97M-V": -1.706, "Hartree–Fock": 1.928, "MP2": -2.395, "CCSD(T)": -1.671, "ZBL": 9.443, "Kr–C": 5.456, "Molière": 6.344}, {"distance_Å": 2.0, "r²SCAN": -4.204, "LDA": -5.703, "PBE0": -4.031, "ωB97M-V": -3.745, "Hartree–Fock": -0.543, "MP2": -4.584, "CCSD(T)": -3.926, "ZBL": 5.322, "Kr–C": 2.596, "Molière": 2.873}], "closest_approach": {"about": "The turning point of a head-on collision with that energy in the centre-of-mass frame, by interpolating each method's energies.", "values": [{"energy_eV": 1, "distance_Å": {"r²SCAN": 1.681, "LDA": 1.634, "PBE0": 1.684, "ωB97M-V": 1.688, "Hartree–Fock": 1.85, "MP2": 1.671, "CCSD(T)": 1.692, "ZBL": 2.646, "Kr–C": 2.261, "Molière": 2.27}, "formulas'_errors_in_%_of_r²SCAN's_distance": {"ZBL": 57.4, "Kr–C": 34.5, "Molière": 35.1}, "of_the_methods_but_Hartree–Fock": {"spread_in_%_of_r²SCAN's_distance": 3.5, "against_ZBL": "all stop the atoms closer together"}}, {"energy_eV": 3, "distance_Å": {"r²SCAN": 1.629, "LDA": 1.589, "PBE0": 1.632, "ωB97M-V": 1.635, "Hartree–Fock": 1.753, "MP2": 1.621, "CCSD(T)": 1.639, "ZBL": 2.212, "Kr–C": 1.961, "Molière": 1.989}, "formulas'_errors_in_%_of_r²SCAN's_distance": {"ZBL": 35.7, "Kr–C": 20.3, "Molière": 22.1}, "of_the_methods_but_Hartree–Fock": {"spread_in_%_of_r²SCAN's_distance": 3.1, "against_ZBL": "all stop the atoms closer together"}}, {"energy_eV": 10, "distance_Å": {"r²SCAN": 1.503, "LDA": 1.476, "PBE0": 1.505, "ωB97M-V": 1.507, "Hartree–Fock": 1.57, "MP2": 1.499, "CCSD(T)": 1.511, "ZBL": 1.781, "Kr–C": 1.639, "Molière": 1.686}, "formulas'_errors_in_%_of_r²SCAN's_distance": {"ZBL": 18.5, "Kr–C": 9.1, "Molière": 12.2}, "of_the_methods_but_Hartree–Fock": {"spread_in_%_of_r²SCAN's_distance": 2.3, "against_ZBL": "all stop the atoms closer together"}}, {"energy_eV": 30, "distance_Å": {"r²SCAN": 1.3, "LDA": 1.288, "PBE0": 1.303, "ωB97M-V": 1.307, "Hartree–Fock": 1.329, "MP2": 1.3, "CCSD(T)": 1.309, "ZBL": 1.434, "Kr–C": 1.356, "Molière": 1.417}, "formulas'_errors_in_%_of_r²SCAN's_distance": {"ZBL": 10.3, "Kr–C": 4.3, "Molière": 9.0}, "of_the_methods_but_Hartree–Fock": {"spread_in_%_of_r²SCAN's_distance": 1.6, "against_ZBL": "all stop the atoms closer together"}}, {"energy_eV": 100, "distance_Å": {"r²SCAN": 1.04, "LDA": 1.033, "PBE0": 1.041, "ωB97M-V": 1.042, "Hartree–Fock": 1.052, "MP2": 1.04, "CCSD(T)": 1.043, "ZBL": 1.104, "Kr–C": 1.061, "Molière": 1.132}, "formulas'_errors_in_%_of_r²SCAN's_distance": {"ZBL": 6.2, "Kr–C": 2.1, "Molière": 8.9}, "of_the_methods_but_Hartree–Fock": {"spread_in_%_of_r²SCAN's_distance": 0.9, "against_ZBL": "all stop the atoms closer together"}}, {"energy_eV": 300, "distance_Å": {"r²SCAN": 0.803, "LDA": 0.8, "PBE0": 0.803, "ωB97M-V": 0.803, "Hartree–Fock": 0.807, "MP2": 0.802, "CCSD(T)": 0.804, "ZBL": 0.843, "Kr–C": 0.815, "Molière": 0.884}, "formulas'_errors_in_%_of_r²SCAN's_distance": {"ZBL": 5.0, "Kr–C": 1.6, "Molière": 10.1}, "of_the_methods_but_Hartree–Fock": {"spread_in_%_of_r²SCAN's_distance": 0.5, "against_ZBL": "all stop the atoms closer together"}}, {"energy_eV": 1000, "distance_Å": {"r²SCAN": 0.569, "LDA": 0.568, "PBE0": 0.569, "ωB97M-V": 0.569, "Hartree–Fock": 0.57, "MP2": 0.569, "CCSD(T)": 0.569, "ZBL": 0.598, "Kr–C": 0.581, "Molière": 0.632}, "formulas'_errors_in_%_of_r²SCAN's_distance": {"ZBL": 5.1, "Kr–C": 2.2, "Molière": 11.1}, "of_the_methods_but_Hartree–Fock": {"spread_in_%_of_r²SCAN's_distance": 0.2, "against_ZBL": "all stop the atoms closer together"}}, {"energy_eV": 3000, "distance_Å": {"r²SCAN": 0.4002, "LDA": 0.3997, "PBE0": 0.4002, "ωB97M-V": 0.4003, "Hartree–Fock": 0.4005, "ZBL": 0.4156, "Kr–C": 0.4057, "Molière": 0.4293}, "formulas'_errors_in_%_of_r²SCAN's_distance": {"ZBL": 3.8, "Kr–C": 1.4, "Molière": 7.3}, "of_the_methods_but_Hartree–Fock": {"spread_in_%_of_r²SCAN's_distance": 0.1, "against_ZBL": "all stop the atoms closer together"}}]}, "momentum_transfer_cross_section": {"about": "The classical scattering integral of 1 − cos θ over the impact area, at that energy in the centre-of-mass frame, by our own quadrature. A calculated curve counts only where it's positive, so the pair's attraction is left out. The nuclear stopping is the energy that the moving atom loses to one at rest, integrated over the impact area, and so is that area times half its loss in a head-on collision. It's for the elements' mean masses, and leaves out electronic stopping.", "values": [{"energy_eV": 100, "area_Å²": {"r²SCAN": 3.97, "LDA": 3.91, "PBE0": 3.98, "ωB97M-V": 3.99, "Hartree–Fock": 4.06, "MP2": 3.97, "CCSD(T)": 4.0, "ZBL": 4.49, "Kr–C": 4.12, "Molière": 4.62}, "formulas'_errors_in_%_of_r²SCAN's_area": {"ZBL": 13.1, "Kr–C": 3.8, "Molière": 16.4}, "nuclear_stopping": {"P on Ta": {"energy_in_the_laboratory_eV": 117, "eV_Å²": {"r²SCAN": 116.0, "ZBL": 131.0}}, "Ta on P": {"energy_in_the_laboratory_eV": 684, "eV_Å²": {"r²SCAN": 678.0, "ZBL": 766.0}}}}, {"energy_eV": 300, "area_Å²": {"r²SCAN": 2.45, "LDA": 2.43, "PBE0": 2.46, "ωB97M-V": 2.46, "Hartree–Fock": 2.49, "MP2": 2.45, "CCSD(T)": 2.46, "ZBL": 2.69, "Kr–C": 2.51, "Molière": 2.92}, "formulas'_errors_in_%_of_r²SCAN's_area": {"ZBL": 9.4, "Kr–C": 2.2, "Molière": 18.8}, "nuclear_stopping": {"P on Ta": {"energy_in_the_laboratory_eV": 351, "eV_Å²": {"r²SCAN": 215.0, "ZBL": 235.0}}, "Ta on P": {"energy_in_the_laboratory_eV": 2053, "eV_Å²": {"r²SCAN": 1260.0, "ZBL": 1380.0}}}}, {"energy_eV": 1000, "area_Å²": {"r²SCAN": 1.28, "LDA": 1.27, "PBE0": 1.28, "ωB97M-V": 1.28, "Hartree–Fock": 1.28, "MP2": 1.28, "CCSD(T)": 1.28, "ZBL": 1.41, "Kr–C": 1.33, "Molière": 1.58}, "formulas'_errors_in_%_of_r²SCAN's_area": {"ZBL": 10.2, "Kr–C": 3.9, "Molière": 23.3}, "nuclear_stopping": {"P on Ta": {"energy_in_the_laboratory_eV": 1171, "eV_Å²": {"r²SCAN": 374.0, "ZBL": 412.0}}, "Ta on P": {"energy_in_the_laboratory_eV": 6842, "eV_Å²": {"r²SCAN": 2180.0, "ZBL": 2400.0}}}}, {"energy_eV": 3000, "area_Å²": {"r²SCAN": 0.655, "LDA": 0.654, "PBE0": 0.655, "ωB97M-V": 0.656, "Hartree–Fock": 0.656, "ZBL": 0.711, "Kr–C": 0.676, "Molière": 0.782}, "formulas'_errors_in_%_of_r²SCAN's_area": {"ZBL": 8.6, "Kr–C": 3.2, "Molière": 19.3}, "nuclear_stopping": {"P on Ta": {"energy_in_the_laboratory_eV": 3514, "eV_Å²": {"r²SCAN": 575.0, "ZBL": 624.0}}, "Ta on P": {"energy_in_the_laboratory_eV": 20526, "eV_Å²": {"r²SCAN": 3360.0, "ZBL": 3640.0}}}}]}, "electronic_states": {"about": "In r²SCAN. The screening is the energy as a share of the bare nuclei's repulsion. The spin is the excess of electrons with one spin over those with the other, or 2S. Where S² is well over S(S + 1), the determinant mixes several spin states, and its spin needn't be the true ground state's. Other methods' spins are given where their lowest configuration's differs. A dipole is positive if the second atom's end is. The next configuration's energy is over the lowest's, and is given only where one that was run lies within 1 eV. It has to differ in its numbers of σ, π, δ or φ electrons, or of doubly filled orbitals.", "values": [{"distance_Å": 0.25, "screening": 0.162, "electrons": "32 σ, 36 π, 16 δ, 4 φ", "spin": 0, "S²": 0.0, "highest_filled_level_eV": -5.2, "dipole_D": 3.9, "spin_in_other_methods": {"Hartree–Fock": 2}, "next_configuration_eV": 0.48, "starts_tried": 6}, {"distance_Å": 0.3, "screening": 0.123, "electrons": "32 σ, 36 π, 16 δ, 4 φ", "spin": 0, "S²": 0.0, "highest_filled_level_eV": -5.56, "dipole_D": 2.98, "starts_tried": 7}, {"distance_Å": 0.35, "screening": 0.096, "electrons": "32 σ, 36 π, 16 δ, 4 φ", "spin": 0, "S²": 0.0, "highest_filled_level_eV": -6.03, "dipole_D": 1.29, "starts_tried": 7}, {"distance_Å": 0.4, "screening": 0.0762, "electrons": "32 σ, 36 π, 16 δ, 4 φ", "spin": 0, "S²": 0.0, "highest_filled_level_eV": -4.92, "dipole_D": -0.98, "starts_tried": 8}, {"distance_Å": 0.45, "screening": 0.0609, "electrons": "32 σ, 36 π, 16 δ, 4 φ", "spin": 2, "S²": 2.0, "highest_filled_level_eV": -4.01, "dipole_D": 0.65, "starts_tried": 11}, {"distance_Å": 0.5, "screening": 0.0487, "electrons": "32 σ, 36 π, 16 δ, 4 φ", "spin": 0, "S²": 0.0, "highest_filled_level_eV": -4.75, "dipole_D": 2.65, "starts_tried": 8}, {"distance_Å": 0.6, "screening": 0.0318, "electrons": "32 σ, 36 π, 16 δ, 4 φ", "spin": 0, "S²": 0.0, "highest_filled_level_eV": -5.32, "dipole_D": 3.86, "starts_tried": 8}, {"distance_Å": 0.7, "screening": 0.0218, "electrons": "32 σ, 36 π, 16 δ, 4 φ", "spin": 0, "S²": 0.0, "highest_filled_level_eV": -5.58, "dipole_D": 3.47, "starts_tried": 7}, {"distance_Å": 0.8, "screening": 0.0154, "electrons": "32 σ, 36 π, 16 δ, 4 φ", "spin": 0, "S²": 0.0, "highest_filled_level_eV": -4.78, "dipole_D": 2.79, "starts_tried": 16}, {"distance_Å": 0.9, "screening": 0.0109, "electrons": "32 σ, 36 π, 16 δ, 4 φ", "spin": 0, "S²": 0.0, "highest_filled_level_eV": -3.6, "dipole_D": 2.28, "next_configuration_eV": 0.32, "starts_tried": 19}, {"distance_Å": 1.0, "screening": 0.00762, "electrons": "33 σ, 36 π, 15 δ, 4 φ", "spin": 2, "S²": 2.01, "highest_filled_level_eV": -3.84, "dipole_D": 1.42, "spin_in_other_methods": {"Hartree–Fock": 4}, "next_configuration_eV": 0.89, "starts_tried": 17}, {"distance_Å": 1.1, "screening": 0.00529, "electrons": "34 σ, 36 π, 14 δ, 4 φ", "spin": 2, "S²": 2.18, "highest_filled_level_eV": -3.87, "dipole_D": 0.27, "spin_in_other_methods": {"Hartree–Fock": 4}, "next_configuration_eV": 0.11, "starts_tried": 21}, {"distance_Å": 1.2, "screening": 0.00365, "electrons": "34 σ, 36 π, 14 δ, 4 φ", "spin": 2, "S²": 2.42, "highest_filled_level_eV": -3.94, "dipole_D": -0.37, "spin_in_other_methods": {"Hartree–Fock": 4}, "next_configuration_eV": 0.09, "starts_tried": 41}, {"distance_Å": 1.3, "screening": 0.00247, "electrons": "34 σ, 36 π, 14 δ, 4 φ", "spin": 4, "S²": 6.01, "highest_filled_level_eV": -4.12, "dipole_D": -0.72, "next_configuration_eV": 0.29, "starts_tried": 44}, {"distance_Å": 1.4, "screening": 0.00163, "electrons": "34 σ, 36 π, 14 δ, 4 φ", "spin": 4, "S²": 6.02, "highest_filled_level_eV": -3.76, "dipole_D": 0.26, "spin_in_other_methods": {"LDA": 2, "ωB97M-V": 2, "MP2": 2, "CCSD(T)": 2}, "next_configuration_eV": 0.13, "starts_tried": 43}, {"distance_Å": 1.5, "screening": 0.000972, "electrons": "36 σ, 36 π, 12 δ, 4 φ", "spin": 0, "S²": 0.83, "highest_filled_level_eV": -4.55, "dipole_D": 0.78, "spin_in_other_methods": {"Hartree–Fock": 4}, "next_configuration_eV": 0.08, "starts_tried": 38}, {"distance_Å": 1.6, "screening": 0.000439, "electrons": "36 σ, 36 π, 12 δ, 4 φ", "spin": 0, "S²": 0.8, "highest_filled_level_eV": -5.03, "dipole_D": 1.66, "next_configuration_eV": 0.11, "starts_tried": 35}, {"distance_Å": 1.8, "screening": -0.00023, "electrons": "36 σ, 36 π, 12 δ, 4 φ", "spin": 0, "S²": 0.82, "highest_filled_level_eV": -5.32, "dipole_D": 2.91, "spin_in_other_methods": {"Hartree–Fock": 2}, "next_configuration_eV": 0.09, "starts_tried": 38}, {"distance_Å": 2.0, "screening": -0.000533, "electrons": "36 σ, 36 π, 12 δ, 4 φ", "spin": 0, "S²": 0.86, "highest_filled_level_eV": -5.4, "dipole_D": 3.76, "spin_in_other_methods": {"Hartree–Fock": 2}, "next_configuration_eV": 0.03, "starts_tried": 37}]}, "convergence_with_the_basis": [{"distance_Å": 0.4, "r²SCAN_eV": {"double_zeta": 3037.3, "triple_zeta": 3004.7, "quadruple_zeta": 3000.5}, "triple_over_quadruple_in_%": 0.1}, {"distance_Å": 0.8, "r²SCAN_eV": {"double_zeta": 309.1, "triple_zeta": 303.8, "quadruple_zeta": 302.9}, "triple_over_quadruple_in_%": 0.3}, {"distance_Å": 1.3, "r²SCAN_eV": {"double_zeta": 30.6, "triple_zeta": 30.0, "quadruple_zeta": 29.78}, "triple_over_quadruple_in_%": 0.7}, {"distance_Å": 1.6, "r²SCAN_eV": {"double_zeta": 4.519, "triple_zeta": 4.324, "quadruple_zeta": 4.279}, "triple_over_quadruple_in_%": 1.1}], "against_VASP": {"about": "How close VASP's PAW files can come. These are other runs than those above: r²SCAN without spin and with Fermi smearing of 0.3 eV, for the pair and its atoms, so that both codes treat spin and occupations alike. The values are free energies. VASP had its PBE-made files, a cubic box of 11 Å and the stated cutoff. Its error is against PySCF with all electrons, and includes those of its frozen cores, its overlapping spheres, its cutoff and its box, and that of PySCF's basis. The box's reached 3.5% in tests with Cs, at 3 eV. VASP's error is given as a percentage only where the all-electron repulsion is over 3 eV. A null is a run that didn't converge or finish, as VASP's may not where its spheres overlap far.", "values": [{"distance_Å": 0.9, "all_electrons_eV": 189.0, "VASP_eV": {"P and Ta at 400 eV": 79.34, "P and Ta_pv at 400 eV": 114.0, "P_h and Ta_sv_GW at 900 eV": 171.3}, "error_in_%": {"P and Ta at 400 eV": -58.0, "P and Ta_pv at 400 eV": -39.7, "P_h and Ta_sv_GW at 900 eV": -9.3}}, {"distance_Å": 1.0, "all_electrons_eV": 118.1, "VASP_eV": {"P and Ta at 400 eV": 57.36, "P and Ta_pv at 400 eV": 78.43, "P_h and Ta_sv_GW at 900 eV": 110.6}, "error_in_%": {"P and Ta at 400 eV": -51.4, "P and Ta_pv at 400 eV": -33.6, "P_h and Ta_sv_GW at 900 eV": -6.3}}, {"distance_Å": 1.1, "all_electrons_eV": 73.73, "VASP_eV": {"P and Ta at 400 eV": 41.4, "P and Ta_pv at 400 eV": 53.96, "P_h and Ta_sv_GW at 900 eV": 70.82}, "error_in_%": {"P and Ta at 400 eV": -43.9, "P and Ta_pv at 400 eV": -26.8, "P_h and Ta_sv_GW at 900 eV": -3.9}}, {"distance_Å": 1.2, "all_electrons_eV": 46.1, "VASP_eV": {"P and Ta at 400 eV": 29.73, "P and Ta_pv at 400 eV": 36.84, "P_h and Ta_sv_GW at 900 eV": 45.07}, "error_in_%": {"P and Ta at 400 eV": -35.5, "P and Ta_pv at 400 eV": -20.1, "P_h and Ta_sv_GW at 900 eV": -2.2}}, {"distance_Å": 1.3, "all_electrons_eV": 28.53, "VASP_eV": {"P and Ta at 400 eV": 20.83, "P and Ta_pv at 400 eV": 24.51, "P_h and Ta_sv_GW at 900 eV": 28.24}, "error_in_%": {"P and Ta at 400 eV": -27.0, "P and Ta_pv at 400 eV": -14.1, "P_h and Ta_sv_GW at 900 eV": -1.0}}, {"distance_Å": 1.4, "all_electrons_eV": 16.57, "VASP_eV": {"P and Ta at 400 eV": 13.4, "P and Ta_pv at 400 eV": 15.13, "P_h and Ta_sv_GW at 900 eV": 16.57}, "error_in_%": {"P and Ta at 400 eV": -19.1, "P and Ta_pv at 400 eV": -8.7, "P_h and Ta_sv_GW at 900 eV": 0.0}}, {"distance_Å": 1.5, "all_electrons_eV": 8.162, "VASP_eV": {"P and Ta at 400 eV": 7.027, "P and Ta_pv at 400 eV": 7.784, "P_h and Ta_sv_GW at 900 eV": 8.226}, "error_in_%": {"P and Ta at 400 eV": -13.9, "P and Ta_pv at 400 eV": -4.6, "P_h and Ta_sv_GW at 900 eV": 0.8}}, {"distance_Å": 1.6, "all_electrons_eV": 2.361, "VASP_eV": {"P and Ta at 400 eV": 1.988, "P and Ta_pv at 400 eV": 2.313, "P_h and Ta_sv_GW at 900 eV": 2.415}}, {"distance_Å": 1.8, "all_electrons_eV": -3.919, "VASP_eV": {"P and Ta at 400 eV": -3.972, "P and Ta_pv at 400 eV": -3.897, "P_h and Ta_sv_GW at 900 eV": -3.893}}, {"distance_Å": 2.0, "all_electrons_eV": -6.071, "VASP_eV": {"P and Ta at 400 eV": -6.076, "P and Ta_pv at 400 eV": -6.052, "P_h and Ta_sv_GW at 900 eV": -6.051}}, {"distance_Å": 2.2, "all_electrons_eV": -6.235, "VASP_eV": {"P and Ta at 400 eV": -6.205, "P and Ta_pv at 400 eV": -6.208, "P_h and Ta_sv_GW at 900 eV": -6.215}}]}, "notes_on_the_results": {"doubts": ["At 1.1, 1.2 Å a coupled-cluster amplitude is over 0.25, so one determinant describes the pair poorly, and MP2 and CCSD(T) are less sure there."]}, "run_times": ["a free atom's levels in PySCF, in r²SCAN and then Hartree–Fock, to choose its frozen core, 2 runs (1 atoms): 3 to 37 s each on 16 vCPUs (AMD EPYC).", "all-electron runs of a free atom in PySCF: a search of its configurations in r²SCAN, and then LDA, PBE0, ωB97M-V, Hartree–Fock, MP2 and CCSD(T), 2 runs (1 atoms): 6 to 904 s each on 16 vCPUs (AMD EPYC).", "all-electron runs of the pair at each distance in PySCF: a search of its configurations in r²SCAN, and then LDA, PBE0, ωB97M-V, Hartree–Fock, MP2 and CCSD(T) (2 atoms): 4,790 s on 32 vCPUs (AMD EPYC).", "a search of the pair's configurations, in all-electron Hartree–Fock in PySCF (2 atoms): 3,023 s on 16 vCPUs (Intel Xeon).", "all-electron runs of a free atom in PySCF, from each high-spin filling of its s and d orbitals: r²SCAN, LDA, PBE0, ωB97M-V, Hartree–Fock, MP2 and CCSD(T) (1 atoms): 294 s on 16 vCPUs (AMD EPYC).", "all-electron r²SCAN single points without spin in PySCF, of the pair and its atoms (2 atoms): 120 s on 16 vCPUs (AMD EPYC)."]}